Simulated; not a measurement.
{"step": "COOH* → CO2* + H*", "face": "CoSi₂(110)", "about": "Part of a network of reactions for the thermal atomic layer deposition of CoSi2 on itself. The slab was cut from the crystal at rev-vdW-DF2's lattice (a = 5.349 Å), and is 7.6 Å thick, with its lowest 60% of atoms held and Co and Si outermost. In rev-vdW-DF2 its surface energy is 16% above that of the lowest face that was tried, (111), at chemical potentials midway between those of the film's equilibria with its two neighbouring solids. In rev-vdW-DF2's tests of this slab with Cl, CO and an adatom, a finer k-mesh than the energies' moved an energy of adsorption by up to 0.03 eV (1.8%), a wider cell (where the site was the same) by 0.02 eV (1.3%), and more held layers by 0.03 eV (1.8%), where the percentages are of those energies' mean size.", "method": "Plane-wave PAW DFT in our DFT code. rev-vdW-DF2 made the structures and vibrations, from starts that learned potentials proposed, and r²SCAN+rVV10, optB88-vdW and RPBE are single points on those structures. optB88-vdW is close kin to rev-vdW-DF2, so their agreement shows little, and RPBE has no dispersion, so it binds large fragments too weakly. A star marks what is adsorbed. Each fragment is alone in its cell on a clean face, where a film that grows is crowded and rough. Energies are electronic, with no zero-point energy unless they say so. The slab is Co30Si60, with its lowest 54 atoms held, in a cell of 1.21 nm² by 25 Å, with a dipole correction. Its k-mesh is 2×2 shifted for structures and 3×3 shifted for energies, which are extrapolated from a Gaussian smearing of 0.2 eV. Each energy had a search for lower electronic states. rev-vdW-DF2's also tested for a magnet, and the other methods have spin only where it found one. Wavenumbers are with the slab held still, so by the reduced mass the stretch of a bond to one of its atoms is too low, by up to about half where that atom is much the lighter. Reactants and products are each at their lowest found, and apart, from runs that aren't among those timed here. Atoms count as bonded within 1.22 times the sum of their covalent radii plus 0.1 Å, and hollows of different stacking aren't told apart.", "search": "The learned potential PET-MAD began 18 scans and 40 guesses with the bonds half made, and refined the lowest, which it also tried at 24 other places. Another learned potential climbed from 32 copies of the lowest tops. DFT tried 3 of the lowest paths, and a lower one may exist. Moves between sites and conformers are taken to be faster than the step. One calculator jumped between all these structures, which is the likely cause of any warning on its trajectory's energy.", "known_errors": ["Against 15 barriers of small molecules on Ru, Rh, Ir and NiAl, derived from measurements (three are those of functionals that match molecular beams, one of them RPBE), the mean absolute error was 0.41 eV (46% of the mean size) in rev-vdW-DF2, 0.50 (55%) in r²SCAN+rVV10, 0.35 (39%) in optB88-vdW and 0.16 (18%) in RPBE. On average rev-vdW-DF2 put the 7 from the gas 0.56 eV (77%) too low, the 5 splittings on the surface 0.29 eV (31%) too low and the 3 recombinations 0.28 eV (22%) too high. In rev-vdW-DF2, 29 differences between them of over 0.2 eV (0.87 on average) were 58% off, and 86% had the right sign. So rev-vdW-DF2 missed our pass mark (0.2 eV and 25%, with differences under 50% off and 85% right in sign). RPBE met it. Trends between faces are barely tested. No measured case had a halogen, a precursor or a large ligand, or was on Mo or a silicide.", "A random 162 steps were searched again on PET-MAD alone, about three times as hard and from another seed. In rev-vdW-DF2 its top was over 0.1 eV lower (about 14% of a typical barrier) in 24, and that much higher in 11. Only 10 of the lower ones were converged saddles that lead to the products, and those were at most 0.5 eV lower.", "As a test of the program alone, VASP made r²SCAN+rVV10 single points on the same structures for 1099 steps of smaller fragments without spin. Its barriers differed from our DFT code's by a mean 0.004 eV (0.6% of their mean size), and by at most 0.03."], "outcome": "The top is a saddle that was converged on DFT's forces, with a negative curvature along its mode. DFT relaxations from its two sides gave the structures before and after it. Those could stop at 0.05 eV/Å, so either may be a shelf and no true minimum.", "top_above_the_reactants_eV": {"rev-vdW-DF2": 0.91, "r²SCAN+rVV10": 1.02, "optB88-vdW": 0.92, "RPBE": 1.05, "range": "0.14 eV, 14% of their mean size (0.11 eV without RPBE)"}, "reaction_energy_eV": {"rev-vdW-DF2": -0.08, "r²SCAN+rVV10": -0.24, "optB88-vdW": -0.03, "RPBE": 0.17, "range": "0.41 eV, 315% of their mean size (0.21 eV without RPBE)", "signs": "differ, but only by RPBE's"}, "rates": {"about": "By transition-state theory, at kT/h over the highest in free energy of the top and the two sides, with no tunnelling, diffusion or count of equivalent paths. Where two fragments meet, a constant is per site, and is to be multiplied by both coverages. The adsorbate's atoms vibrate harmonically on a rigid slab, with imaginary modes and those under 50 cm⁻¹ raised to that, which understates the entropy of what is loosely bound.", "°C": [200, 300, 400], "forward": {"rev-vdW-DF2_zero_point_change_to_the_top_eV": -0.2, "rev-vdW-DF2_prefactor_over_the_top_at_300_°C_per_s": "6.4e+12", "log10_rate_constant_per_s": {"rev-vdW-DF2": [5.2, 6.5, 7.5], "r²SCAN+rVV10": [3.9, 5.5, 6.7], "optB88-vdW": [5.1, 6.5, 7.5], "RPBE": [3.7, 5.3, 6.5], "range": [1.5, 1.2, 1.0], "range_without_RPBE": [1.3, 1.0, 0.8]}}, "backward": {"rev-vdW-DF2_zero_point_change_to_the_top_eV": -0.06, "rev-vdW-DF2_prefactor_over_the_top_at_300_°C_per_s": "1.8e+13", "log10_rate_constant_per_s": {"rev-vdW-DF2": [3.2, 5.0, 6.3], "r²SCAN+rVV10": [0.3, 2.6, 4.2], "optB88-vdW": [3.7, 5.4, 6.6], "RPBE": [4.4, 6.0, 7.1], "range": [4.1, 3.4, 2.9], "range_without_RPBE": [3.4, 2.8, 2.4]}}}, "in_rev-vdW-DF2": {"apart": {"COOH*": "O to 1 Si; C to 1 Co and 1 Si", "H*": "H to 1 Co and 1 Si", "CO2*": "O to 1 Si (×2); C to 1 Co and 2 Si"}, "along_the_path": {"before": {"eV_against_the_top_on_the_structures_mesh": -0.8, "parting_O3–H4_Å": 0.98, "bonded": "O to 1 Si; C to 1 Si"}, "top": {"eV_against_the_top_on_the_structures_mesh": 0.0, "parting_O3–H4_Å": 1.38, "bonded": "O to 1 Si; C to 1 Si; H to 1 Co"}, "after": {"eV_against_the_top_on_the_structures_mesh": -0.78, "parting_O3–H4_Å": 2.97, "bonded": "O to 1 Si; C to 1 Si; H to 1 Co and 1 Si"}}, "at_the_top": {"bonds_to_the_slab_Å": {"O1–Si(s)": [1.79], "C2–Si(s)": [1.92], "H4–Co(s)": [1.75]}, "own_bonds_Å": {"O1–C2": 1.31, "C2–O3": 1.26}, "bader_charge_e": -1.22, "bader_charges_e": {"O1": -1.3, "C2": 0.91, "O3": -1.03, "H4": 0.19}, "work_function_eV": {"clean": 5.09, "with_it": 5.35}, "d_band_centre_of_the_bonded_atoms_when_clean_eV": -1.17, "largest_move_of_a_slab_atom_Å": 0.18, "wavenumbers_cm-1": "1229i 106 137 272 365 404 531 666 769 1030 1229 1530", "structure_Å": "O1 0.00 0.00 1.59; C2 1.30 0.15 1.50; O3 2.09 -0.28 2.38; H4 3.20 -0.33 1.55; Si(s) -0.77 -0.10 -0.02; Si(s) 2.04 0.84 -0.12; Co(s) 3.92 -0.59 -0.02"}}, "run_times": ["a search for a fragment's poses with the learned potential PET-MAD (94 atoms): 781 s on 16 vCPUs (AMD EPYC).", "a search for a step's saddles with the learned potential PET-MAD (94 atoms): 1,648 s on 16 vCPUs (AMD EPYC).", "rev-vdW-DF2 search for a saddle and its ends in our DFT code, with the learned potential PET-MAD choosing the steps, 2 runs (94 atoms): 609 to 644 s each on 16 vCPUs (AMD EPYC).", "rev-vdW-DF2 relaxation of a slab in our DFT code (90 atoms): 25 s on 16 vCPUs (AMD EPYC).", "rev-vdW-DF2 single point on a slab in our DFT code, with a search for lower electronic states, 3 runs (90 to 94 atoms): 59 to 470 s each on 16 vCPUs (AMD EPYC, Intel Xeon).", "r²SCAN+rVV10 single point on a slab in our DFT code, with a search for lower electronic states, 2 runs (90 to 94 atoms): 132 to 542 s each on 16 vCPUs (AMD EPYC, Intel Xeon).", "optB88-vdW single point on a slab in our DFT code, with a search for lower electronic states, 2 runs (90 to 94 atoms): 69 to 154 s each on 16 vCPUs (Intel Xeon).", "RPBE single point on a slab in our DFT code, with a search for lower electronic states, 2 runs (90 to 94 atoms): 38 to 118 s each on 16 vCPUs (AMD EPYC, Intel Xeon).", "searches for saddles and their ends with a learned potential, and not DFT (94 atoms): 23 s on one shared H100.", "rev-vdW-DF2 force constants of an adsorbate by finite differences in our DFT code (94 atoms): 391 s on 16 vCPUs (AMD EPYC)."]}